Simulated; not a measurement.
{"formula": "Zr2TiIr3", "space_group": "Imma", "property": "relaxed structure and formation energy", "method": {"name": "r²SCAN", "program": "dft", "known_error": "On alloys and other crystals with few anions or none in our tests, it missed measured formation enthalpies by 0.05 eV per atom and volumes by 1.5% on average. Its competing phases and elements may have used any of our builds. Put on one zero, their energies agreed within 0.13 meV per atom in nine of ten, but about one magnetic run in fifty ended in another state."}, "notes": ["A learned potential took the relaxation's first steps, and DFT finished it. No distortion of lower symmetry was looked for, except any that an order of spins or orbitals brings, so the crystal may be unstable against one.", "The values with spin–orbit coupling rest on a further run, with no atom moved and the spins started along c. All the others leave it out.", "The hull is built from a list of measured and predicted phases of these elements, in the same method. Most of those were relaxed by a learned potential and then loosely by DFT, which in a few left the potential's cell as it was.", "In our tests the cohesive energies of 22 transition metals missed by 0.4 eV per atom on average, and a compound carries its elements' errors in proportion.", "The states at the Fermi level are averaged over about 0.1 eV.", "A label such as Zr1 counts that element's sites, in the structure's order.", "The formation energy is relative to ω-Zr (lower in r²SCAN than its usual form), ω-Ti (lower in r²SCAN than its usual form) and fcc Ir."], "caution": "Some of these results are doubtful; see the notes after them.", "values": {"formation_energy_eV_per_atom": -0.924, "energy_above_hull_meV_per_atom": 75, "cohesive_energy_eV_per_atom": 7.16, "band_gap_eV": 0.0, "states_at_fermi_level_per_eV_per_atom": 0.43, "unenhanced_sommerfeld_coefficient_mJ_per_K2_per_mol_of_atoms": 1.01, "density_g_per_cm3": 13.43, "volume_Å3_per_atom": 16.63, "magnetic_order": "antiferromagnetic", "kind_of_order_is_decided_in_this_method": true, "net_moment_μB_per_formula_unit": 0.0, "formation_energy_with_spin_orbit_eV_per_atom": -0.914, "band_gap_with_spin_orbit_eV": 0.0, "states_at_fermi_level_with_spin_orbit_per_eV_per_atom": 0.43, "dimensions_of_bonding": 3, "is_polar": false, "nearest_neighbours_Å": {"Ti–Ir": 2.65, "Zr–Ir": 2.8, "Zr–Zr": 2.85}, "neighbours": {"Zr1": "4 Zr (2 at 2.85 and 2 at 3.01 Å), 8 Ir (2 at 2.86, 2 at 2.90 and 4 at 3.00 Å) and 2 Ti at 3.59 Å", "Zr2": "8 Ir (2 at 2.80, 4 at 2.82 and 2 at 2.85 Å), 4 Zr (2 at 3.01 and 2 at 3.61 Å) and 2 Ti at 3.15 Å", "Ti": "8 Ir (6 at 2.65 and 2 at 2.75 Å), 2 Ti at 3.13 Å and 4 Zr (2 at 3.15 and 2 at 3.59 Å)", "Ir1": "2 Ti at 2.75 Å, 6 Zr (4 at 2.82 and 2 at 2.90 Å) and 4 Ir at 3.07 Å [cuboctahedron]", "Ir2": "3 Ti at 2.65 Å, 5 Zr at 2.80 to 3.00 Å and 5 Ir (2 at 3.02, 1 at 3.03 and 2 at 3.07 Å)"}, "lowest_mixture_of_other_formulas": [{"formula": "ZrTiIr2", "space_group": "Cmcm", "share_of_atoms": 0.667, "formation_energy_eV_per_atom": -0.999, "structure_is_by_analogy": true}, {"formula": "ZrIr", "space_group": "Cmcm", "share_of_atoms": 0.333, "formation_energy_eV_per_atom": -0.972, "structure_is_from": "the Materials Project"}], "energy_above_that_mixture_meV_per_atom": 67}, "structure": {"cell": {"a": 4.344, "b": 7.167, "c": 12.818}, "sites": [["Zr", "4e", 0, 0.25, 0.1783], ["Zr", "4e", 0, 0.25, 0.4845], ["Ti", "4e", 0, 0.25, 0.8376], ["Ir", "4a", 0, 0, 0], ["Ir", "8h", 0, 0.0389, 0.6683]], "relaxed_in": "r²SCAN", "before_relaxation": {"source": "a calculated one from the Alexandria database", "space_group": "Imma", "cell": {"a": 4.365, "b": 7.203, "c": 12.9}, "sites": [["Zr", "4e", 0, 0.25, 0.1766], ["Zr", "4e", 0, 0.25, 0.4857], ["Ti", "4e", 0, 0.25, 0.8378], ["Ir", "4a", 0, 0, 0], ["Ir", "8h", 0, 0.0378, 0.6688]]}}, "notes_on_the_results": {"notes": ["The crystal lies 75 meV per atom above another structure of this formula, one built by analogy with a form of HfZr₂Ir₃, in space group Immm. That structure has a formation energy of −0.999 eV per atom and 17.2 Å³ per atom, and is listed with 6 atoms in its primitive cell. On its own mesh of k-points, that structure's gap is zero in r²SCAN.", "DFT often gives a metal weak moments that the real one lacks, so this one's may not be real."]}, "run_times": {"relaxation_and_ground_state": ["The learned potential PET-MAD, first guess at the structure, which DFT may not use (12 atoms): 14 s on 4 vCPUs (AMD EPYC).", "r²SCAN single point, 4 runs (12 atoms): from 18 s (192 k-points, light settings) to 59 s (192 k-points, spin-polarised, light settings) on 4 vCPUs (Intel Xeon), summing to 2.4 min.", "r²SCAN single point, 13 runs (spin-polarised): from 17 s (24 atoms, 96 k-points, light settings) to 2.1 min (24 atoms, 240 k-points) on 16 vCPUs (Intel Xeon), summing to 13 min.", "r²SCAN relaxation, 6 runs (spin-polarised): from 35 s (12 atoms, 192 k-points, 8 steps) to 4.6 min (24 atoms, 240 k-points, 5 steps) on 16 vCPUs (Intel Xeon), summing to 13 min.", "r²SCAN single point with band energies (24 atoms, 240 k-points, bands at 178 k-points, spin-polarised): 4.4 min on 16 vCPUs (Intel Xeon).", "r²SCAN single point with density of states (24 atoms, 54 k-points, 432-point k-mesh for the density of states, spin-polarised): 78 s on 16 vCPUs (Intel Xeon).", "r²SCAN+SOC single point with density of states (24 atoms, 54 k-points, 432-point k-mesh for the density of states): 8.0 min on 16 vCPUs (Intel Xeon).", "Together these used 11 vCPU-hours."]}}